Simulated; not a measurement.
{"material": "LaGa₂ on β-Ga₂O₃(001)", "family": "contacts to zinc oxide and gallium oxide", "design": {"semiconductor": "beta-Ga2O3", "face": "(001)", "contact": "LaGa2"}, "name": "LaGa₂ on β-Ga₂O₃(001)", "semiconductor": "beta-Ga2O3", "semiconductor_face": "(001)", "contact": "LaGa2", "contact_structure": "relaxed from COD 8101139", "contact_space_group": "P6/mmm", "spin": "none, so any magnetic order is left out", "terminating_element": null, "segregated_element": null, "method": "Periodic cells of alternating semiconductor and contact, each with two interfaces and its own orientation of the contact, which takes the strain. The learned potential PET-MAD chose each cell's endings and arrangement. The DFT code then relaxed all but the semiconductor's middle in r²SCAN (PAW, 480 eV). A barrier joins r²SCAN's Fermi level to the bulk's HSE06 band edges through the electrostatic potential in that middle. It and the interface energy are means of the cell's two interfaces. The interface energy is against the bulk semiconductor and the strained contact, whose strain energy is the learned potential's, at the chemical potentials given, which are in the middle of any range that is left free, and against the pure element for any added atoms. That with no reservoir has each cell at the potentials that favour it least, of those that the two crystals allow. A relaxation has settled once its forces are under 0.12 eV/Å and the next step promises under 0.03 eV, or once they are under 0.35 eV/Å and two steps have gained under 0.03 eV.", "check_against_measurements": {"summary": "This method failed its comparison with measurements on such contacts. Against published electron barriers of 28 contacts on ZnO and β-Ga₂O₃, it was 0.57 eV off (root mean square), and 0.28 eV too low on average. The difference between two contacts was 0.75 eV off, which is worse than the 0.25 eV of predicting none, as it makes barriers vary with the metal far more than measured ones do. Compounds and interface energies are unchecked. That comparison came before the search was made to favour stoichiometric faces, and a rerun of most of its cases was still worse than predicting none. The calculated gaps of ZnO and β-Ga₂O₃ are only 2.50 and 4.19 eV, against a measured 3.35 (as quoted in Allen's thesis, University of Canterbury, 2008) and 4.88 (as quoted by Mock et al., Physical Review B 96, 245205, 2017), so hole barriers are probably too low. So these values are this method's, and aren't known to be a real contact's.", "properties": {}}, "notes": ["every interface is clean and at 0 K; the search lets the outer 3 to 4 Å of each crystal mix, which for a reactive metal can take up most or all of the contact, as that may be only 11 Å thick", "the search is short and can miss the lowest arrangement, and the barriers have no image lowering or band bending", "the k-mesh is shifted to leave out the zone's centre, so states at a band's very edge aren't sampled; a negative barrier means that the Fermi level lies in the band, and its size is rough", "in choosing the cells, any more or less O than a stoichiometric face has was priced at whichever end of the semiconductor's range of chemical potentials favours it least"], "caution": "Some of these results are doubtful; see the notes after them.", "electron_barrier_eV": 0.01, "hole_barrier_eV": 4.18, "hse06_band_gap_eV": 4.19, "interface_energy_J_per_m2": -0.58, "interface_energy_with_no_reservoir_J_per_m2": 0.48, "values_are": "means over the cells", "cells_without_a_result": 0, "barrier_standard_error_eV": 0.14, "barrier_standard_error_is": "from the 0.27 eV by which such a contact's cells usually scatter", "chemical_potentials_against_the_elements_eV": {"Ga": -0.62, "O": -3.07, "La": -1.23}, "cells": [{"contact_face": "(10-10)", "contact_strains_percent": [0.5, -3.9], "area_angstrom2": 74.5, "formula": "Ga89La17O106", "electron_barrier_eV": 0.08, "hole_barrier_eV": 4.1, "interface_energy_J_per_m2": -0.64, "k_mesh": [4, 2, 1], "largest_force_eV_per_angstrom": 0.23, "relaxation_settled": true, "thickest_mixed_layer_angstrom": 1.2, "contact_atoms": 41, "contact_atoms_over_3.6_angstrom_from_the_semiconductors": 24, "structure_from_the_learned_potential": {"lattice_angstrom": [[-6.077, 0.0, 0.0], [0.0, -12.256, 0.0], [-0.245, -1.55, 38.362]], "species": ["Ga", "Ga", "Ga", "Ga", "Ga", "Ga", "Ga", "Ga", "O", "La", "La", "La", "La", "Ga", "O", "O", "O", "O", "O", "O", "O", "O", "Ga", "Ga", "Ga", "O", "O", "Ga", "O", "O", "Ga", "Ga", "Ga", "Ga", "O", "O", "O", "O", "O", "O", "O", "O", "Ga", "Ga", "Ga", "Ga", "O", "O", "O", "O", "Ga", "Ga", "Ga", "Ga", "O", "O", "O", "O", "O", "O", "O", "O", "Ga", "Ga", "Ga", "Ga", "O", "O", "O", "O", "Ga", "Ga", "Ga", "Ga", "O", "O", "O", "O", "O", "O", "O", "O", "Ga", "Ga", "Ga", "Ga", "O", "O", "O", "O", "Ga", "Ga", "Ga", "Ga", "O", "O", "O", "O", "O", "O", "O", "O", "Ga", "Ga", "Ga", "Ga", "O", "O", "O", "O", "Ga", "Ga", "Ga", "Ga", "O", "O", "O", "O", "O", "O", "O", "O", "Ga", "Ga", "Ga", "Ga", "O", "O", "O", "O", "Ga", "Ga", "Ga", "Ga", "O", "O", "O", "O", "O", "O", "O", "O", "Ga", "Ga", "Ga", "Ga", "O", "O", "O", "O", "Ga", "Ga", "Ga", "Ga", "O", "O", "O", "O", "O", "O", "O", "O", "Ga", "Ga", "Ga", "Ga", "O", "O", "O", "O", "Ga", "Ga", "Ga", "Ga", "O", "O", "O", "O", "O", "O", "O", "O", "La", "La", "La", "La", "O", "La", "Ga", "Ga", "Ga", "Ga", "Ga", "Ga", "Ga", "Ga", "La", "La", "La", "La", "Ga", "Ga", "Ga", "Ga", "Ga", "Ga", "Ga", "Ga", "La", "La", "La", "La"], "cartesian_positions_angstrom": [[-3.796, -5.749, -15.992], [-3.736, -11.725, -15.764], [-0.796, -8.731, -15.798], [-0.82, -2.592, -15.531], [-5.042, -4.025, -14.724], [-2.239, -7.066, -14.663], [-1.647, -0.364, -14.565], [-5.635, -10.54, -14.499], [-4.662, -4.766, -13.05], [-4.776, -0.922, -12.891], [-2.588, -9.815, -12.839], [-5.578, -7.004, -12.764], [-2.502, -4.59, -12.472], [-1.713, -1.023, -12.194], [-4.256, -8.59, -11.891], [-0.292, -2.231, -11.852], [-1.171, -8.472, -11.829], [-3.099, -2.274, -11.789], [-4.498, -12.151, -10.807], [-1.516, -12.103, -10.767], [-3.104, -5.961, -10.764], [-0.108, -6.005, -10.748], [-4.441, -8.956, -10.102], [-0.102, -2.827, -10.106], [-1.338, -8.903, -10.062], [-2.884, -9.944, -10.026], [-1.648, -3.836, -10.031], [-3.163, -2.772, -9.961], [-4.65, -3.801, -9.948], [-5.946, -9.957, -9.808], [-6.015, -11.85, -9.589], [-4.631, -5.724, -9.588], [-3.025, -11.811, -9.534], [-1.581, -5.763, -9.519], [-0.007, -1.451, -8.873], [-4.557, -7.582, -8.868], [-1.524, -7.59, -8.806], [-3.035, -1.412, -8.801], [-1.505, -11.644, -8.148], [-4.535, -11.652, -8.139], [-0.013, -5.518, -8.139], [-3.052, -5.518, -8.137], [-3.057, -7.402, -7.403], [-1.502, -1.252, -7.401], [-6.088, -7.394, -7.388], [-4.546, -1.257, -7.38], [-1.509, -3.193, -7.216], [-3.056, -9.332, -7.2], [-4.54, -3.187, -7.185], [-0.015, -9.31, -7.127], [-1.533, -10.313, -6.813], [-6.064, -4.18, -6.82], [-4.575, -10.308, -6.809], [-3.024, -4.189, -6.81], [-4.565, -7.042, -6.272], [-3.022, -0.912, -6.263], [-1.537, -7.038, -6.266], [0.01, -0.914, -6.273], [-4.559, -10.776, -5.05], [-3.036, -4.634, -5.049], [-1.524, -10.773, -5.05], [0.001, -4.63, -5.056], [-4.557, -7.505, -4.484], [-3.038, -1.377, -4.484], [-1.519, -7.505, -4.484], [0.0, -1.377, -4.484], [-4.557, -2.371, -4.196], [-3.038, -8.498, -4.196], [-1.519, -2.371, -4.196], [0.0, -8.498, -4.196], [-4.557, -4.28, -3.866], [-3.038, -10.408, -3.866], [-1.519, -4.28, -3.866], [0.0, -10.408, -3.866], [-4.557, -6.171, -3.178], [-3.038, -0.043, -3.178], [-1.519, -6.171, -3.178], [0.0, -0.043, -3.178], [-4.557, -10.242, -2.462], [-3.038, -4.115, -2.462], [-1.519, -10.242, -2.462], [0.0, -4.115, -2.462], [-4.557, -12.133, -1.775], [-3.038, -6.005, -1.775], [-1.519, -12.133, -1.775], [0.0, -6.005, -1.775], [-4.557, -1.787, -1.445], [-3.038, -7.915, -1.445], [-1.519, -1.787, -1.445], [0.0, -7.915, -1.445], [-4.557, -8.908, -1.156], [-3.038, -2.78, -1.156], [-1.519, -8.908, -1.156], [0.0, -2.78, -1.156], [-4.557, -5.652, -0.616], [-3.038, -11.78, -0.616], [-1.519, -5.652, -0.616], [0.0, -11.78, -0.616], [-4.557, -9.376, 0.616], [-3.038, -3.248, 0.616], [-1.519, -9.376, 0.616], [0.0, -3.248, 0.616], [-4.557, -6.119, 1.156], [-3.038, -12.247, 1.156], [-1.519, -6.119, 1.156], [0.0, -12.247, 1.156], [-4.557, -0.985, 1.445], [-3.038, -7.113, 1.445], [-1.519, -0.985, 1.445], [0.0, -7.113, 1.445], [-4.557, -2.894, 1.775], [-3.038, -9.022, 1.775], [-1.519, -2.894, 1.775], [0.0, -9.022, 1.775], [-4.557, -4.785, 2.462], [-3.038, -10.913, 2.462], [-1.519, -4.785, 2.462], [0.0, -10.913, 2.462], [-4.557, -8.857, 3.178], [-3.038, -2.729, 3.178], [-1.519, -8.857, 3.178], [0.0, -2.729, 3.178], [-4.557, -10.747, 3.866], [-3.038, -4.619, 3.866], [-1.519, -10.747, 3.866], [0.0, -4.619, 3.866], [-4.557, -0.401, 4.196], [-3.038, -6.529, 4.196], [-1.519, -0.401, 4.196], [0.0, -6.529, 4.196], [-4.557, -7.522, 4.484], [-3.038, -1.394, 4.484], [-1.519, -7.522, 4.484], [0.0, -1.394, 4.484], [-4.547, -4.255, 5.049], [-3.045, -10.402, 5.038], [-1.513, -4.255, 5.056], [-0.004, -10.391, 5.056], [-4.532, -7.966, 6.26], [-3.075, -1.839, 6.282], [-1.478, -7.981, 6.268], [-0.035, -1.852, 6.282], [-3.074, -10.882, 6.789], [-4.507, -4.727, 6.804], [-0.038, -10.855, 6.815], [-1.477, -4.708, 6.824], [-6.034, -5.707, 7.155], [-1.549, -11.857, 7.162], [-4.603, -11.85, 7.205], [-2.986, -5.712, 7.197], [-6.039, -7.632, 7.388], [-2.996, -7.656, 7.383], [-4.604, -1.512, 7.409], [-1.556, -1.51, 7.413], [-3.041, -9.512, 8.033], [-4.592, -3.379, 8.126], [-6.008, -9.511, 8.133], [-1.573, -3.36, 8.148], [-4.511, -7.436, 8.823], [-1.475, -7.509, 8.874], [-3.044, -1.309, 8.892], [-0.013, -1.365, 8.932], [-4.386, -9.39, 9.4], [-3.197, -3.149, 9.509], [-0.162, -3.226, 9.617], [-1.213, -9.295, 9.701], [-0.324, -5.127, 9.809], [-1.269, -11.205, 9.865], [-3.291, -5.092, 9.944], [-4.313, -11.234, 9.996], [-4.88, -6.075, 9.984], [-1.793, -6.177, 10.092], [-5.844, 0.042, 10.103], [-2.767, -12.219, 10.137], [-2.829, -9.107, 10.659], [-5.713, -8.94, 10.783], [-1.768, -3.019, 10.844], [-4.741, -3.088, 10.845], [-2.184, -6.567, 11.876], [-5.002, -6.231, 11.893], [-2.63, -0.44, 11.92], [-5.72, -0.339, 11.909], [-3.977, -8.246, 12.281], [-3.517, -4.403, 12.387], [-1.002, -1.903, 12.751], [-4.158, -11.696, 13.188], [-1.162, -4.264, 13.503], [-0.711, -6.554, 13.631], [-0.62, -10.018, 14.681], [-4.413, -1.988, 14.858], [-3.707, -6.781, 15.126], [-0.492, -3.82, 15.272], [-2.432, -8.775, 15.933], [-5.701, -12.054, 16.013], [-2.381, -2.455, 16.27], [-5.506, -5.774, 16.437], [-5.413, -8.73, 17.386], [-2.357, -5.61, 17.635], [-5.482, -2.58, 17.724], [-2.5, -11.711, 17.392], [-2.396, -8.716, 18.606], [-5.443, -5.606, 18.887], [-2.458, -2.601, 18.811], [-5.477, -11.747, 18.627], [-0.993, -10.283, 19.952], [-3.974, -7.269, 19.913], [-0.892, -4.109, 20.227], [-3.889, -0.953, 20.034], [-4.043, -10.25, 21.269], [-0.948, -7.201, 21.277], [-3.882, -4.049, 21.354], [-0.875, -1.02, 21.121]]}, "structure_relaxed_in_r2scan": {"lattice_angstrom": [[-6.077, 0.0, 0.0], [0.0, -12.256, 0.0], [-0.264, -1.591, 38.314]], "species": ["Ga", "Ga", "Ga", "Ga", "Ga", "Ga", "Ga", "Ga", "O", "La", "La", "La", "La", "Ga", "O", "O", "O", "O", "O", "O", "O", "O", "Ga", "Ga", "Ga", "O", "O", "Ga", "O", "O", "Ga", "Ga", "Ga", "Ga", "O", "O", "O", "O", "O", "O", "O", "O", "Ga", "Ga", "Ga", "Ga", "O", "O", "O", "O", "Ga", "Ga", "Ga", "Ga", "O", "O", "O", "O", "O", "O", "O", "O", "Ga", "Ga", "Ga", "Ga", "O", "O", "O", "O", "Ga", "Ga", "Ga", "Ga", "O", "O", "O", "O", "O", "O", "O", "O", "Ga", "Ga", "Ga", "Ga", "O", "O", "O", "O", "Ga", "Ga", "Ga", "Ga", "O", "O", "O", "O", "O", "O", "O", "O", "Ga", "Ga", "Ga", "Ga", "O", "O", "O", "O", "Ga", "Ga", "Ga", "Ga", "O", "O", "O", "O", "O", "O", "O", "O", "Ga", "Ga", "Ga", "Ga", "O", "O", "O", "O", "Ga", "Ga", "Ga", "Ga", "O", "O", "O", "O", "O", "O", "O", "O", "Ga", "Ga", "Ga", "Ga", "O", "O", "O", "O", "Ga", "Ga", "Ga", "Ga", "O", "O", "O", "O", "O", "O", "O", "O", "Ga", "Ga", "Ga", "Ga", "O", "O", "O", "O", "Ga", "Ga", "Ga", "Ga", "O", "O", "O", "O", "O", "O", "O", "O", "La", "La", "La", "La", "O", "La", "Ga", "Ga", "Ga", "Ga", "Ga", "Ga", "Ga", "Ga", "La", "La", "La", "La", "Ga", "Ga", "Ga", "Ga", "Ga", "Ga", "Ga", "Ga", "La", "La", "La", "La"], "cartesian_positions_angstrom": [[-3.831, -5.653, -16.007], [-3.643, -11.413, -15.773], [-0.931, -8.726, -15.864], [-0.579, -2.285, -15.602], [-5.222, -4.072, -14.728], [-2.286, -6.984, -14.717], [-1.658, -0.244, -14.548], [-5.69, -10.486, -14.455], [-4.767, -4.7, -12.998], [-4.77, -0.846, -12.929], [-2.616, -9.655, -12.99], [-5.644, -6.997, -12.807], [-2.595, -4.566, -12.567], [-1.704, -0.955, -12.183], [-4.26, -8.504, -11.866], [-0.256, -2.12, -11.821], [-1.205, -8.428, -11.802], [-3.094, -2.21, -11.788], [-4.514, -12.14, -10.75], [-1.528, -12.116, -10.687], [-3.077, -5.897, -10.746], [-0.072, -6.0, -10.713], [-4.472, -8.927, -10.113], [-0.078, -2.776, -10.112], [-1.385, -8.896, -10.061], [-2.926, -9.915, -9.949], [-1.614, -3.785, -10.005], [-3.135, -2.736, -9.984], [-4.633, -3.752, -9.907], [-5.974, -9.924, -9.785], [-6.024, -11.821, -9.584], [-4.613, -5.69, -9.605], [-3.042, -11.787, -9.526], [-1.559, -5.724, -9.545], [-0.003, -1.428, -8.821], [-4.544, -7.554, -8.842], [-1.531, -7.564, -8.792], [-3.042, -1.401, -8.766], [-1.514, -11.638, -8.106], [-4.54, -11.645, -8.104], [-0.007, -5.498, -8.116], [-3.043, -5.505, -8.122], [-3.049, -7.376, -7.413], [-1.507, -1.238, -7.399], [-6.081, -7.37, -7.409], [-4.554, -1.249, -7.385], [-1.513, -3.177, -7.146], [-3.05, -9.303, -7.124], [-4.543, -3.175, -7.115], [-0.01, -9.285, -7.071], [-1.528, -10.295, -6.808], [-6.067, -4.168, -6.812], [-4.571, -10.291, -6.807], [-3.026, -4.181, -6.807], [-4.563, -7.029, -6.256], [-3.028, -0.903, -6.245], [-1.527, -7.026, -6.25], [0.006, -0.901, -6.25], [-4.558, -10.758, -5.031], [-3.036, -4.625, -5.029], [-1.522, -10.757, -5.03], [0.001, -4.621, -5.032], [-4.557, -7.505, -4.484], [-3.038, -1.377, -4.484], [-1.519, -7.505, -4.484], [0.0, -1.377, -4.484], [-4.557, -2.371, -4.196], [-3.038, -8.498, -4.196], [-1.519, -2.371, -4.196], [0.0, -8.498, -4.196], [-4.557, -4.28, -3.866], [-3.038, -10.408, -3.866], [-1.519, -4.28, -3.866], [0.0, -10.408, -3.866], [-4.557, -6.171, -3.178], [-3.038, -0.043, -3.178], [-1.519, -6.171, -3.178], [0.0, -0.043, -3.178], [-4.557, -10.242, -2.462], [-3.038, -4.115, -2.462], [-1.519, -10.242, -2.462], [0.0, -4.115, -2.462], [-4.557, -12.133, -1.775], [-3.038, -6.005, -1.775], [-1.519, -12.133, -1.775], [0.0, -6.005, -1.775], [-4.557, -1.787, -1.445], [-3.038, -7.915, -1.445], [-1.519, -1.787, -1.445], [0.0, -7.915, -1.445], [-4.557, -8.908, -1.156], [-3.038, -2.78, -1.156], [-1.519, -8.908, -1.156], [0.0, -2.78, -1.156], [-4.557, -5.652, -0.616], [-3.038, -11.78, -0.616], [-1.519, -5.652, -0.616], [0.0, -11.78, -0.616], [-4.557, -9.376, 0.616], [-3.038, -3.248, 0.616], [-1.519, -9.376, 0.616], [0.0, -3.248, 0.616], [-4.557, -6.119, 1.156], [-3.038, -12.247, 1.156], [-1.519, -6.119, 1.156], [0.0, -12.247, 1.156], [-4.557, -0.985, 1.445], [-3.038, -7.113, 1.445], [-1.519, -0.985, 1.445], [0.0, -7.113, 1.445], [-4.557, -2.894, 1.775], [-3.038, -9.022, 1.775], [-1.519, -2.894, 1.775], [0.0, -9.022, 1.775], [-4.557, -4.785, 2.462], [-3.038, -10.913, 2.462], [-1.519, -4.785, 2.462], [0.0, -10.913, 2.462], [-4.557, -8.857, 3.178], [-3.038, -2.729, 3.178], [-1.519, -8.857, 3.178], [0.0, -2.729, 3.178], [-4.557, -10.747, 3.866], [-3.038, -4.619, 3.866], [-1.519, -10.747, 3.866], [0.0, -4.619, 3.866], [-4.557, -0.401, 4.196], [-3.038, -6.529, 4.196], [-1.519, -0.401, 4.196], [0.0, -6.529, 4.196], [-4.557, -7.522, 4.484], [-3.038, -1.394, 4.484], [-1.519, -7.522, 4.484], [0.0, -1.394, 4.484], [-4.548, -4.274, 5.028], [-3.044, -10.416, 5.02], [-1.515, -4.275, 5.04], [-0.004, -10.407, 5.036], [-4.542, -7.979, 6.241], [-3.062, -1.857, 6.26], [-1.484, -7.997, 6.25], [-0.03, -1.875, 6.262], [-3.076, -10.908, 6.784], [-4.511, -4.745, 6.8], [-0.037, -10.875, 6.812], [-1.481, -4.722, 6.828], [-6.04, -5.73, 7.1], [-1.547, -11.885, 7.102], [-4.603, -11.887, 7.133], [-2.991, -5.739, 7.138], [-6.047, -7.654, 7.398], [-3.004, -7.679, 7.386], [-4.594, -1.548, 7.415], [-1.546, -1.539, 7.426], [-3.074, -9.533, 8.003], [-4.558, -3.401, 8.092], [-6.024, -9.532, 8.106], [-1.563, -3.387, 8.14], [-4.519, -7.434, 8.785], [-1.485, -7.519, 8.838], [-3.045, -1.319, 8.859], [-0.01, -1.385, 8.89], [-4.401, -9.4, 9.405], [-3.179, -3.17, 9.521], [-0.16, -3.228, 9.678], [-1.224, -9.313, 9.716], [-0.286, -5.144, 9.78], [-1.313, -11.224, 9.806], [-3.238, -5.12, 9.924], [-4.373, -11.262, 9.915], [-4.831, -6.083, 9.988], [-1.744, -6.2, 10.103], [-5.902, 0.016, 10.096], [-2.82, -12.216, 10.118], [-2.86, -9.123, 10.619], [-5.732, -8.977, 10.745], [-1.731, -2.985, 10.828], [-4.683, -3.113, 10.794], [-2.146, -6.618, 11.859], [-4.974, -6.289, 11.853], [-2.704, -0.397, 11.89], [-5.804, -0.396, 11.87], [-3.954, -8.308, 12.341], [-3.497, -4.455, 12.433], [-1.133, -1.843, 12.874], [-4.256, -11.757, 13.203], [-1.201, -4.271, 13.496], [-0.692, -6.562, 13.664], [-0.77, -10.033, 14.651], [-4.404, -2.033, 14.83], [-3.759, -6.741, 15.054], [-0.477, -3.771, 15.227], [-2.352, -8.569, 15.982], [-5.979, -12.167, 15.945], [-2.281, -2.264, 16.248], [-5.437, -5.66, 16.407], [-5.458, -8.672, 17.33], [-2.336, -5.493, 17.575], [-5.471, -2.508, 17.709], [-2.645, -11.601, 17.337], [-2.44, -8.612, 18.576], [-5.424, -5.51, 18.83], [-2.474, -2.532, 18.781], [-5.523, -11.632, 18.567], [-1.082, -10.235, 19.865], [-3.991, -7.145, 19.864], [-0.89, -4.055, 20.152], [-3.966, -0.94, 20.007], [-4.147, -10.151, 21.115], [-0.998, -7.147, 21.166], [-3.845, -4.012, 21.327], [-0.904, -0.93, 21.051]]}}, {"contact_face": "(10-10)", "contact_strains_percent": [2.8, -6.1], "area_angstrom2": 55.9, "formula": "Ga67La13O79", "electron_barrier_eV": -0.01, "hole_barrier_eV": 4.2, "interface_energy_J_per_m2": -0.6, "k_mesh": [4, 4, 1], "largest_force_eV_per_angstrom": 0.072, "relaxation_settled": true, "thickest_mixed_layer_angstrom": 0.8, "contact_atoms": 31, "contact_atoms_over_3.6_angstrom_from_the_semiconductors": 20, "structure_from_the_learned_potential": {"lattice_angstrom": [[-1.519, 6.128, 0.0], [-9.115, 0.0, 0.0], [1.986, -0.898, 38.269]], "species": ["Ga", "Ga", "Ga", "Ga", "Ga", "Ga", "La", "O", "La", "La", "Ga", "O", "O", "O", "O", "O", "O", "Ga", "Ga", "Ga", "O", "O", "O", "Ga", "Ga", "Ga", "O", "O", "O", "O", "O", "O", "Ga", "Ga", "Ga", "O", "O", "O", "Ga", "Ga", "Ga", "O", "O", "O", "O", "O", "O", "Ga", "Ga", "Ga", "O", "O", "O", "Ga", "Ga", "Ga", "O", "O", "O", "O", "O", "O", "Ga", "Ga", "Ga", "O", "O", "O", "Ga", "Ga", "Ga", "O", "O", "O", "O", "O", "O", "Ga", "Ga", "Ga", "O", "O", "O", "Ga", "Ga", "Ga", "O", "O", "O", "O", "O", "O", "Ga", "Ga", "Ga", "O", "O", "O", "Ga", "Ga", "Ga", "O", "O", "O", "O", "O", "O", "Ga", "Ga", "Ga", "O", "O", "O", "Ga", "Ga", "Ga", "O", "O", "O", "O", "O", "O", "Ga", "Ga", "O", "O", "Ga", "Ga", "O", "Ga", "Ga", "O", "O", "O", "O", "O", "O", "La", "La", "La", "La", "Ga", "Ga", "Ga", "Ga", "Ga", "Ga", "La", "La", "La", "Ga", "Ga", "Ga", "Ga", "Ga", "Ga", "La", "La", "La"], "cartesian_positions_angstrom": [[-7.246, 1.708, -16.148], [-5.038, 5.507, -15.933], [-1.571, 3.714, -15.748], [-5.503, 0.407, -15.058], [-2.925, 5.644, -14.629], [-9.228, 2.004, -14.564], [-6.248, 3.269, -13.521], [-5.536, 1.08, -13.222], [-9.133, 5.556, -12.828], [-3.3, 1.369, -12.357], [-3.107, 4.926, -12.28], [-7.624, 4.018, -11.928], [-4.42, 3.59, -11.907], [-1.61, 3.902, -11.852], [-1.627, 0.088, -10.841], [-7.625, 0.133, -10.716], [-4.444, 0.208, -10.716], [-7.62, 3.372, -10.204], [-1.488, 3.371, -10.091], [-4.591, 3.306, -10.039], [-6.117, 2.331, -9.99], [-3.012, 2.309, -9.986], [-9.12, 2.335, -9.959], [-6.054, 0.415, -9.621], [-9.107, 0.451, -9.545], [-3.056, 0.391, -9.406], [-7.582, 4.691, -8.892], [-1.549, 4.709, -8.845], [-4.545, 4.649, -8.815], [-1.516, 0.62, -8.166], [-7.601, 0.614, -8.136], [-4.561, 0.609, -8.109], [-9.11, 4.878, -7.421], [-6.095, 4.843, -7.392], [-3.027, 4.836, -7.384], [-3.038, 2.912, -7.199], [-9.118, 2.946, -7.191], [-6.075, 2.928, -7.182], [-7.601, 1.947, -6.819], [-1.508, 1.953, -6.807], [-4.564, 1.945, -6.789], [-1.518, 5.206, -6.276], [-7.6, 5.202, -6.277], [-4.555, 5.201, -6.279], [-7.597, 1.492, -5.055], [-4.557, 1.48, -5.041], [-1.52, 1.481, -5.056], [-1.519, 4.751, -4.484], [-7.596, 4.751, -4.484], [-4.557, 4.751, -4.484], [-9.115, 3.757, -4.196], [-6.076, 3.757, -4.196], [-3.038, 3.757, -4.196], [-9.115, 1.848, -3.866], [-6.076, 1.848, -3.866], [-3.038, 1.848, -3.866], [-1.519, 6.085, -3.178], [-7.596, 6.085, -3.178], [-4.557, 6.085, -3.178], [-7.596, 2.013, -2.462], [-4.557, 2.013, -2.462], [-1.519, 2.013, -2.462], [-7.596, 0.123, -1.775], [-4.557, 0.123, -1.775], [-1.519, 0.123, -1.775], [-9.115, 4.341, -1.445], [-6.076, 4.341, -1.445], [-3.038, 4.341, -1.445], [-7.596, 3.348, -1.156], [-4.557, 3.348, -1.156], [-1.519, 3.348, -1.156], [-9.115, 0.476, -0.616], [-6.076, 0.476, -0.616], [-3.038, 0.476, -0.616], [-7.596, 2.88, 0.616], [-4.557, 2.88, 0.616], [-1.519, 2.88, 0.616], [-9.115, 0.008, 1.156], [-6.076, 0.008, 1.156], [-3.038, 0.008, 1.156], [-9.115, 5.143, 1.445], [-6.076, 5.143, 1.445], [-3.038, 5.143, 1.445], [-9.115, 3.233, 1.775], [-6.076, 3.233, 1.775], [-3.038, 3.233, 1.775], [-9.115, 1.343, 2.462], [-6.076, 1.343, 2.462], [-3.038, 1.343, 2.462], [-7.596, 3.399, 3.178], [-4.557, 3.399, 3.178], [-1.519, 3.399, 3.178], [-7.596, 1.509, 3.866], [-4.557, 1.509, 3.866], [-1.519, 1.509, 3.866], [-9.115, 5.727, 4.196], [-6.076, 5.727, 4.196], [-3.038, 5.727, 4.196], [-7.596, 4.734, 4.484], [-4.557, 4.734, 4.484], [-1.519, 4.734, 4.484], [-9.114, 1.882, 5.039], [-6.072, 1.86, 5.065], [-3.04, 1.871, 5.059], [-7.591, 4.274, 6.269], [-4.56, 4.267, 6.279], [-1.528, 4.286, 6.283], [-9.116, 1.39, 6.776], [-6.058, 1.41, 6.829], [-3.041, 1.415, 6.82], [-1.522, 0.397, 7.135], [-7.592, 0.423, 7.174], [-4.544, 0.406, 7.213], [-9.116, 4.631, 7.371], [-6.063, 4.595, 7.398], [-3.056, 4.614, 7.409], [-9.124, 2.737, 8.098], [-6.084, 2.744, 8.159], [-3.039, 2.772, 8.137], [-7.589, 4.766, 8.806], [-4.583, 4.758, 8.934], [-1.464, 4.833, 8.902], [-7.563, 2.933, 9.456], [-1.532, 2.913, 9.437], [-1.619, 1.037, 9.744], [-7.545, 1.023, 9.89], [-4.514, 2.986, 9.801], [-0.07, 0.184, 10.002], [-4.63, 1.055, 9.987], [-3.098, 0.053, 10.106], [-7.585, 6.045, 10.069], [-9.044, 3.026, 10.728], [-6.137, 3.21, 10.918], [-2.864, 3.254, 10.831], [-4.603, 5.791, 11.884], [-7.95, 5.534, 11.839], [-0.115, 0.181, 11.941], [-7.304, 1.53, 12.364], [-10.26, 4.132, 12.303], [-1.996, 0.956, 13.421], [-6.126, 4.609, 13.02], [-4.854, 1.426, 14.608], [-3.475, 4.067, 14.692], [-8.708, 2.86, 14.702], [-3.347, -0.28, 15.953], [-6.926, 1.736, 15.898], [-1.423, 3.729, 15.98], [-4.124, 2.717, 17.438], [-7.699, 4.813, 17.163], [-0.543, 0.698, 17.259], [-1.305, 3.818, 18.488], [-4.842, 5.871, 18.471], [-6.939, 1.833, 18.444], [-3.172, 4.695, 19.818], [-5.249, 0.557, 19.685], [-8.753, 2.684, 19.875], [-5.925, 3.723, 21.043], [-9.506, 5.802, 20.866], [-2.395, 1.714, 20.959]]}, "structure_relaxed_in_r2scan": {"lattice_angstrom": [[-1.519, 6.128, 0.0], [-9.115, 0.0, 0.0], [1.97, -0.828, 38.214]], "species": ["Ga", "Ga", "Ga", "Ga", "Ga", "Ga", "La", "O", "La", "La", "Ga", "O", "O", "O", "O", "O", "O", "Ga", "Ga", "Ga", "O", "O", "O", "Ga", "Ga", "Ga", "O", "O", "O", "O", "O", "O", "Ga", "Ga", "Ga", "O", "O", "O", "Ga", "Ga", "Ga", "O", "O", "O", "O", "O", "O", "Ga", "Ga", "Ga", "O", "O", "O", "Ga", "Ga", "Ga", "O", "O", "O", "O", "O", "O", "Ga", "Ga", "Ga", "O", "O", "O", "Ga", "Ga", "Ga", "O", "O", "O", "O", "O", "O", "Ga", "Ga", "Ga", "O", "O", "O", "Ga", "Ga", "Ga", "O", "O", "O", "O", "O", "O", "Ga", "Ga", "Ga", "O", "O", "O", "Ga", "Ga", "Ga", "O", "O", "O", "O", "O", "O", "Ga", "Ga", "Ga", "O", "O", "O", "Ga", "Ga", "Ga", "O", "O", "O", "O", "O", "O", "Ga", "Ga", "O", "O", "Ga", "Ga", "O", "Ga", "Ga", "O", "O", "O", "O", "O", "O", "La", "La", "La", "La", "Ga", "Ga", "Ga", "Ga", "Ga", "Ga", "La", "La", "La", "Ga", "Ga", "Ga", "Ga", "Ga", "Ga", "La", "La", "La"], "cartesian_positions_angstrom": [[-7.249, 1.671, -16.07], [-5.035, 5.367, -15.902], [-1.482, 3.712, -15.733], [-5.493, 0.366, -14.993], [-2.892, 5.615, -14.627], [-9.262, 1.994, -14.481], [-6.271, 3.307, -13.537], [-5.454, 1.139, -13.199], [-9.173, 5.544, -12.87], [-3.273, 1.432, -12.418], [-3.124, 4.937, -12.256], [-7.626, 4.062, -11.88], [-4.443, 3.624, -11.85], [-1.639, 3.902, -11.803], [-1.602, 0.086, -10.759], [-7.619, 0.132, -10.691], [-4.431, 0.241, -10.698], [-7.62, 3.379, -10.197], [-1.491, 3.373, -10.067], [-4.589, 3.303, -10.02], [-6.124, 2.345, -9.899], [-3.009, 2.325, -9.912], [-9.117, 2.35, -9.891], [-6.042, 0.414, -9.669], [-9.109, 0.453, -9.566], [-3.044, 0.402, -9.416], [-7.58, 4.702, -8.854], [-1.539, 4.707, -8.797], [-4.552, 4.651, -8.776], [-1.522, 0.624, -8.118], [-7.613, 0.622, -8.104], [-4.544, 0.616, -8.075], [-9.109, 4.901, -7.43], [-6.095, 4.863, -7.404], [-3.027, 4.86, -7.385], [-3.038, 2.939, -7.115], [-9.117, 2.972, -7.116], [-6.076, 2.951, -7.101], [-7.602, 1.956, -6.821], [-1.508, 1.965, -6.804], [-4.564, 1.953, -6.788], [-1.52, 5.222, -6.249], [-7.599, 5.217, -6.255], [-4.555, 5.216, -6.252], [-7.597, 1.508, -5.032], [-4.557, 1.494, -5.017], [-1.519, 1.499, -5.03], [-1.519, 4.751, -4.484], [-7.596, 4.751, -4.484], [-4.557, 4.751, -4.484], [-9.115, 3.757, -4.196], [-6.076, 3.757, -4.196], [-3.038, 3.757, -4.196], [-9.115, 1.848, -3.866], [-6.076, 1.848, -3.866], [-3.038, 1.848, -3.866], [-1.519, 6.085, -3.178], [-7.596, 6.085, -3.178], [-4.557, 6.085, -3.178], [-7.596, 2.013, -2.462], [-4.557, 2.013, -2.462], [-1.519, 2.013, -2.462], [-7.596, 0.123, -1.775], [-4.557, 0.123, -1.775], [-1.519, 0.123, -1.775], [-9.115, 4.341, -1.445], [-6.076, 4.341, -1.445], [-3.038, 4.341, -1.445], [-7.596, 3.348, -1.156], [-4.557, 3.348, -1.156], [-1.519, 3.348, -1.156], [-9.115, 0.476, -0.616], [-6.076, 0.476, -0.616], [-3.038, 0.476, -0.616], [-7.596, 2.88, 0.616], [-4.557, 2.88, 0.616], [-1.519, 2.88, 0.616], [-9.115, 0.008, 1.156], [-6.076, 0.008, 1.156], [-3.038, 0.008, 1.156], [-9.115, 5.143, 1.445], [-6.076, 5.143, 1.445], [-3.038, 5.143, 1.445], [-9.115, 3.233, 1.775], [-6.076, 3.233, 1.775], [-3.038, 3.233, 1.775], [-9.115, 1.343, 2.462], [-6.076, 1.343, 2.462], [-3.038, 1.343, 2.462], [-7.596, 3.399, 3.178], [-4.557, 3.399, 3.178], [-1.519, 3.399, 3.178], [-7.596, 1.509, 3.866], [-4.557, 1.509, 3.866], [-1.519, 1.509, 3.866], [-9.115, 5.727, 4.196], [-6.076, 5.727, 4.196], [-3.038, 5.727, 4.196], [-7.596, 4.734, 4.484], [-4.557, 4.734, 4.484], [-1.519, 4.734, 4.484], [-9.115, 1.862, 5.017], [-6.074, 1.844, 5.039], [-3.04, 1.857, 5.03], [-7.594, 4.27, 6.246], [-4.558, 4.253, 6.256], [-1.526, 4.278, 6.257], [-9.121, 1.38, 6.78], [-6.066, 1.395, 6.828], [-3.04, 1.406, 6.815], [-1.526, 0.375, 7.058], [-7.597, 0.399, 7.109], [-4.547, 0.388, 7.131], [-9.118, 4.612, 7.381], [-6.063, 4.575, 7.406], [-3.053, 4.599, 7.422], [-9.126, 2.734, 8.06], [-6.118, 2.735, 8.111], [-3.014, 2.761, 8.091], [-7.592, 4.766, 8.782], [-4.583, 4.742, 8.885], [-1.488, 4.831, 8.855], [-7.563, 2.929, 9.484], [-1.53, 2.896, 9.445], [-1.607, 1.004, 9.672], [-7.547, 1.01, 9.864], [-4.521, 2.983, 9.843], [-0.06, 0.16, 10.018], [-4.625, 1.044, 9.892], [-3.095, 0.043, 10.083], [-7.582, 6.043, 10.072], [-9.09, 3.044, 10.672], [-6.147, 3.184, 10.864], [-2.88, 3.222, 10.789], [-4.631, 5.747, 11.829], [-7.927, 5.507, 11.809], [-0.114, 0.151, 11.903], [-7.262, 1.495, 12.421], [-10.273, 4.11, 12.376], [-2.03, 0.95, 13.4], [-6.113, 4.604, 13.122], [-4.874, 1.336, 14.61], [-3.436, 4.198, 14.722], [-8.713, 2.822, 14.703], [-3.346, -0.249, 15.981], [-6.933, 1.695, 15.908], [-1.397, 3.73, 16.008], [-4.119, 2.714, 17.395], [-7.692, 4.822, 17.188], [-0.558, 0.626, 17.227], [-1.331, 3.694, 18.498], [-4.899, 5.754, 18.456], [-6.952, 1.761, 18.44], [-3.096, 4.801, 19.79], [-5.157, 0.661, 19.707], [-8.679, 2.767, 19.888], [-5.871, 3.736, 20.932], [-9.451, 5.812, 20.819], [-2.362, 1.67, 20.963]]}}, {"contact_face": "(10-11)", "contact_strains_percent": [4.8, -5.5], "area_angstrom2": 74.5, "formula": "Ga87La17O105", "electron_barrier_eV": -0.04, "hole_barrier_eV": 4.22, "interface_energy_J_per_m2": -0.62, "rough_electron_barriers_at_the_semiconductors_upper_and_lower_faces_from_the_field_in_its_middle_eV": [-0.25, 0.17], "k_mesh": [4, 2, 1], "largest_force_eV_per_angstrom": 0.083, "relaxation_settled": true, "thickest_mixed_layer_angstrom": 1.3, "contact_atoms": 40, "contact_atoms_over_3.6_angstrom_from_the_semiconductors": 22, "structure_from_the_learned_potential": {"lattice_angstrom": [[-1.519, 6.128, 0.0], [-12.153, 0.0, 0.0], [-1.281, 2.222, 37.749]], "species": ["Ga", "Ga", "Ga", "La", "La", "Ga", "La", "Ga", "Ga", "O", "Ga", "Ga", "La", "La", "La", "O", "O", "O", "O", "O", "O", "O", "O", "Ga", "Ga", "Ga", "O", "Ga", "O", "O", "O", "Ga", "Ga", "Ga", "Ga", "O", "O", "O", "O", "O", "O", "O", "O", "Ga", "Ga", "Ga", "Ga", "O", "O", "O", "O", "Ga", "Ga", "Ga", "Ga", "O", "O", "O", "O", "O", "O", "O", "O", "Ga", "Ga", "Ga", "Ga", "O", "O", "O", "O", "Ga", "Ga", "Ga", "Ga", "O", "O", "O", "O", "O", "O", "O", "O", "Ga", "Ga", "Ga", "Ga", "O", "O", "O", "O", "Ga", "Ga", "Ga", "Ga", "O", "O", "O", "O", "O", "O", "O", "O", "Ga", "Ga", "Ga", "Ga", "O", "O", "O", "O", "Ga", "Ga", "Ga", "Ga", "O", "O", "O", "O", "O", "O", "O", "O", "Ga", "Ga", "Ga", "Ga", "O", "O", "O", "O", "Ga", "Ga", "Ga", "Ga", "O", "O", "O", "O", "O", "O", "O", "O", "Ga", "Ga", "Ga", "Ga", "O", "O", "O", "O", "Ga", "Ga", "Ga", "Ga", "O", "O", "O", "O", "O", "O", "O", "O", "Ga", "Ga", "Ga", "Ga", "O", "O", "O", "Ga", "O", "Ga", "Ga", "Ga", "O", "O", "O", "O", "O", "O", "O", "O", "La", "La", "La", "La", "La", "Ga", "Ga", "Ga", "Ga", "Ga", "Ga", "La", "La", "La", "Ga", "Ga", "Ga", "Ga", "Ga", "Ga", "La", "La", "La", "Ga", "Ga", "Ga"], "cartesian_positions_angstrom": [[-9.845, 3.454, -16.45], [-6.163, 5.383, -15.849], [-1.208, 1.519, -15.836], [-7.965, 0.629, -15.596], [-13.028, 4.813, -15.465], [-11.017, 1.796, -15.112], [-5.015, 2.702, -14.298], [-7.934, 3.853, -15.064], [-4.189, 6.239, -14.471], [-6.576, 1.238, -13.645], [-10.351, 4.221, -13.832], [-3.143, 4.956, -12.444], [-7.088, 5.525, -12.495], [-8.754, 1.562, -12.309], [-12.604, 1.817, -12.47], [-10.625, 3.225, -12.07], [-1.694, 3.782, -11.969], [-4.642, 3.836, -12.047], [-7.668, 3.526, -11.718], [-10.609, 0.362, -10.835], [-7.551, 0.189, -10.763], [-1.465, 0.086, -10.93], [-4.587, 0.128, -10.635], [-10.645, 3.355, -10.206], [-1.628, 3.436, -10.12], [-4.586, 3.313, -10.247], [-12.25, 2.384, -10.038], [-7.573, 3.315, -9.91], [-3.058, 2.314, -9.983], [-9.135, 2.325, -9.834], [-6.044, 2.346, -9.765], [-3.036, 0.416, -9.581], [-9.136, 0.386, -9.499], [-6.084, 0.468, -9.441], [-12.087, 0.436, -9.563], [-10.661, 4.665, -8.918], [-4.504, 4.675, -8.941], [-1.505, 4.728, -8.865], [-7.617, 4.714, -8.756], [-1.503, 0.625, -8.224], [-10.637, 0.602, -8.126], [-7.626, 0.615, -8.103], [-4.54, 0.606, -8.078], [-3.049, 4.855, -7.446], [-12.168, 4.839, -7.398], [-6.072, 4.883, -7.375], [-9.103, 4.861, -7.365], [-12.154, 2.917, -7.222], [-9.113, 2.944, -7.144], [-3.027, 2.937, -7.199], [-6.084, 2.963, -7.112], [-4.552, 1.971, -6.8], [-1.522, 1.929, -6.838], [-10.634, 1.952, -6.807], [-7.595, 1.955, -6.776], [-1.532, 5.199, -6.288], [-10.647, 5.187, -6.287], [-7.597, 5.243, -6.245], [-4.535, 5.206, -6.285], [-10.636, 1.483, -5.052], [-7.601, 1.468, -5.034], [-4.553, 1.494, -5.045], [-1.516, 1.489, -5.069], [-1.519, 4.751, -4.484], [-10.634, 4.751, -4.484], [-7.596, 4.751, -4.484], [-4.557, 4.751, -4.484], [-12.153, 3.757, -4.196], [-9.115, 3.757, -4.196], [-6.076, 3.757, -4.196], [-3.038, 3.757, -4.196], [-12.153, 1.848, -3.866], [-9.115, 1.848, -3.866], [-6.076, 1.848, -3.866], [-3.038, 1.848, -3.866], [-1.519, 6.085, -3.178], [-10.634, 6.085, -3.178], [-7.596, 6.085, -3.178], [-4.557, 6.085, -3.178], [-10.634, 2.013, -2.462], [-7.596, 2.013, -2.462], [-4.557, 2.013, -2.462], [-1.519, 2.013, -2.462], [-10.634, 0.123, -1.775], [-7.596, 0.123, -1.775], [-4.557, 0.123, -1.775], [-1.519, 0.123, -1.775], [-12.153, 4.341, -1.445], [-9.115, 4.341, -1.445], [-6.076, 4.341, -1.445], [-3.038, 4.341, -1.445], [-10.634, 3.348, -1.156], [-7.596, 3.348, -1.156], [-4.557, 3.348, -1.156], [-1.519, 3.348, -1.156], [-12.153, 0.476, -0.616], [-9.115, 0.476, -0.616], [-6.076, 0.476, -0.616], [-3.038, 0.476, -0.616], [-10.634, 2.88, 0.616], [-7.596, 2.88, 0.616], [-4.557, 2.88, 0.616], [-1.519, 2.88, 0.616], [-12.153, 0.008, 1.156], [-9.115, 0.008, 1.156], [-6.076, 0.008, 1.156], [-3.038, 0.008, 1.156], [-12.153, 5.143, 1.445], [-9.115, 5.143, 1.445], [-6.076, 5.143, 1.445], [-3.038, 5.143, 1.445], [-12.153, 3.233, 1.775], [-9.115, 3.233, 1.775], [-6.076, 3.233, 1.775], [-3.038, 3.233, 1.775], [-12.153, 1.343, 2.462], [-9.115, 1.343, 2.462], [-6.076, 1.343, 2.462], [-3.038, 1.343, 2.462], [-10.634, 3.399, 3.178], [-7.596, 3.399, 3.178], [-4.557, 3.399, 3.178], [-1.519, 3.399, 3.178], [-10.634, 1.509, 3.866], [-7.596, 1.509, 3.866], [-4.557, 1.509, 3.866], [-1.519, 1.509, 3.866], [-12.153, 5.727, 4.196], [-9.115, 5.727, 4.196], [-6.076, 5.727, 4.196], [-3.038, 5.727, 4.196], [-10.634, 4.734, 4.484], [-7.596, 4.734, 4.484], [-4.557, 4.734, 4.484], [-1.519, 4.734, 4.484], [-12.143, 1.878, 5.059], [-9.117, 1.886, 5.067], [-6.082, 1.87, 5.035], [-3.042, 1.859, 5.054], [-10.628, 4.299, 6.309], [-7.605, 4.325, 6.305], [-4.546, 4.272, 6.262], [-1.527, 4.243, 6.257], [-6.064, 1.352, 6.759], [-9.15, 1.428, 6.821], [-12.155, 1.415, 6.817], [-3.019, 1.401, 6.813], [-1.504, 0.394, 7.144], [-10.64, 0.409, 7.194], [-4.546, 0.418, 7.188], [-7.621, 0.462, 7.208], [-6.029, 4.654, 7.379], [-12.187, 4.6, 7.389], [-3.045, 4.593, 7.404], [-9.132, 4.675, 7.437], [-6.034, 2.735, 8.027], [-3.072, 2.726, 8.128], [-12.151, 2.754, 8.156], [-9.137, 2.755, 8.22], [-1.522, 4.744, 8.794], [-7.691, 4.804, 8.877], [-4.614, 4.781, 8.868], [-10.649, 4.828, 8.976], [-7.491, 2.891, 9.225], [-1.55, 2.865, 9.55], [-4.586, 2.906, 9.59], [-10.728, 3.036, 9.688], [-1.614, 0.967, 9.831], [-10.738, 1.092, 9.886], [-7.601, 1.059, 9.93], [-1.611, 6.118, 9.963], [-4.633, 0.973, 10.068], [-9.195, 0.131, 10.125], [-4.614, 6.082, 10.22], [-7.633, 6.025, 10.242], [-6.241, 3.245, 10.624], [-3.067, 3.204, 10.689], [-12.28, 3.117, 10.877], [-9.5, 3.193, 11.318], [-1.445, 5.753, 11.761], [-4.476, 5.496, 11.952], [-9.198, 0.289, 11.994], [-7.883, 5.854, 12.102], [-7.367, 2.089, 12.244], [-11.25, 1.611, 12.445], [-2.625, 4.096, 12.67], [-9.836, 4.746, 13.193], [-4.438, -0.196, 13.584], [-5.035, 2.945, 14.369], [-1.449, 1.359, 14.734], [-8.869, 2.342, 14.874], [-12.391, 3.67, 15.43], [-7.407, 0.011, 16.003], [-3.702, 1.789, 16.087], [-10.622, 0.695, 16.604], [-3.429, 4.98, 16.696], [-6.764, 2.948, 16.857], [-10.054, 3.949, 16.677], [-5.055, 0.008, 17.06], [-1.533, 2.202, 17.168], [-9.198, 2.843, 18.892], [-5.679, 4.863, 19.095], [-0.663, 0.633, 18.931], [-12.439, 3.897, 19.313], [-8.791, 5.987, 19.35], [-3.744, 1.885, 19.601], [-10.64, 1.132, 19.801], [-6.925, 3.085, 20.151], [-3.553, 5.182, 20.193]]}, "structure_relaxed_in_r2scan": {"lattice_angstrom": [[-1.519, 6.128, 0.0], [-12.153, 0.0, 0.0], [-1.329, 2.342, 37.768]], "species": ["Ga", "Ga", "Ga", "La", "La", "Ga", "La", "Ga", "Ga", "O", "Ga", "Ga", "La", "La", "La", "O", "O", "O", "O", "O", "O", "O", "O", "Ga", "Ga", "Ga", "O", "Ga", "O", "O", "O", "Ga", "Ga", "Ga", "Ga", "O", "O", "O", "O", "O", "O", "O", "O", "Ga", "Ga", "Ga", "Ga", "O", "O", "O", "O", "Ga", "Ga", "Ga", "Ga", "O", "O", "O", "O", "O", "O", "O", "O", "Ga", "Ga", "Ga", "Ga", "O", "O", "O", "O", "Ga", "Ga", "Ga", "Ga", "O", "O", "O", "O", "O", "O", "O", "O", "Ga", "Ga", "Ga", "Ga", "O", "O", "O", "O", "Ga", "Ga", "Ga", "Ga", "O", "O", "O", "O", "O", "O", "O", "O", "Ga", "Ga", "Ga", "Ga", "O", "O", "O", "O", "Ga", "Ga", "Ga", "Ga", "O", "O", "O", "O", "O", "O", "O", "O", "Ga", "Ga", "Ga", "Ga", "O", "O", "O", "O", "Ga", "Ga", "Ga", "Ga", "O", "O", "O", "O", "O", "O", "O", "O", "Ga", "Ga", "Ga", "Ga", "O", "O", "O", "O", "Ga", "Ga", "Ga", "Ga", "O", "O", "O", "O", "O", "O", "O", "O", "Ga", "Ga", "Ga", "Ga", "O", "O", "O", "Ga", "O", "Ga", "Ga", "Ga", "O", "O", "O", "O", "O", "O", "O", "O", "La", "La", "La", "La", "La", "Ga", "Ga", "Ga", "Ga", "Ga", "Ga", "La", "La", "La", "Ga", "Ga", "Ga", "Ga", "Ga", "Ga", "La", "La", "La", "Ga", "Ga", "Ga"], "cartesian_positions_angstrom": [[-9.82, 3.43, -16.422], [-6.174, 5.347, -15.954], [-1.18, 1.536, -15.848], [-7.979, 0.588, -15.61], [-13.036, 4.818, -15.477], [-10.97, 1.742, -15.1], [-4.962, 2.564, -14.756], [-7.852, 3.748, -15.093], [-4.154, 6.161, -14.569], [-6.491, 1.156, -13.655], [-10.336, 4.2, -13.822], [-3.185, 4.936, -12.472], [-6.897, 5.49, -12.598], [-8.617, 1.602, -12.373], [-12.598, 1.826, -12.5], [-10.613, 3.208, -12.066], [-1.712, 3.782, -11.947], [-4.678, 3.923, -11.959], [-7.684, 3.585, -11.679], [-10.628, 0.321, -10.778], [-7.587, 0.218, -10.706], [-1.47, 0.105, -10.866], [-4.604, 0.15, -10.608], [-10.638, 3.355, -10.219], [-1.628, 3.437, -10.126], [-4.602, 3.328, -10.224], [-12.246, 2.396, -10.013], [-7.594, 3.333, -9.899], [-3.073, 2.341, -9.898], [-9.144, 2.337, -9.795], [-6.061, 2.372, -9.701], [-3.03, 0.426, -9.614], [-9.152, 0.394, -9.528], [-6.101, 0.48, -9.471], [-12.107, 0.438, -9.578], [-10.663, 4.663, -8.889], [-4.53, 4.69, -8.875], [-1.523, 4.72, -8.833], [-7.622, 4.725, -8.725], [-1.508, 0.631, -8.186], [-10.648, 0.604, -8.094], [-7.633, 0.621, -8.065], [-4.559, 0.621, -8.05], [-3.056, 4.872, -7.45], [-12.17, 4.854, -7.416], [-6.07, 4.907, -7.391], [-9.112, 4.883, -7.376], [-12.159, 2.935, -7.151], [-9.117, 2.965, -7.077], [-3.033, 2.959, -7.114], [-6.088, 2.989, -7.04], [-4.562, 1.98, -6.803], [-1.528, 1.938, -6.837], [-10.634, 1.957, -6.811], [-7.596, 1.968, -6.78], [-1.533, 5.206, -6.265], [-10.654, 5.193, -6.264], [-7.602, 5.252, -6.224], [-4.538, 5.227, -6.257], [-10.636, 1.501, -5.028], [-7.601, 1.489, -5.011], [-4.555, 1.51, -5.02], [-1.516, 1.506, -5.042], [-1.519, 4.751, -4.484], [-10.634, 4.751, -4.484], [-7.596, 4.751, -4.484], [-4.557, 4.751, -4.484], [-12.153, 3.757, -4.196], [-9.115, 3.757, -4.196], [-6.076, 3.757, -4.196], [-3.038, 3.757, -4.196], [-12.153, 1.848, -3.866], [-9.115, 1.848, -3.866], [-6.076, 1.848, -3.866], [-3.038, 1.848, -3.866], [-1.519, 6.085, -3.178], [-10.634, 6.085, -3.178], [-7.596, 6.085, -3.178], [-4.557, 6.085, -3.178], [-10.634, 2.013, -2.462], [-7.596, 2.013, -2.462], [-4.557, 2.013, -2.462], [-1.519, 2.013, -2.462], [-10.634, 0.123, -1.775], [-7.596, 0.123, -1.775], [-4.557, 0.123, -1.775], [-1.519, 0.123, -1.775], [-12.153, 4.341, -1.445], [-9.115, 4.341, -1.445], [-6.076, 4.341, -1.445], [-3.038, 4.341, -1.445], [-10.634, 3.348, -1.156], [-7.596, 3.348, -1.156], [-4.557, 3.348, -1.156], [-1.519, 3.348, -1.156], [-12.153, 0.476, -0.616], [-9.115, 0.476, -0.616], [-6.076, 0.476, -0.616], [-3.038, 0.476, -0.616], [-10.634, 2.88, 0.616], [-7.596, 2.88, 0.616], [-4.557, 2.88, 0.616], [-1.519, 2.88, 0.616], [-12.153, 0.008, 1.156], [-9.115, 0.008, 1.156], [-6.076, 0.008, 1.156], [-3.038, 0.008, 1.156], [-12.153, 5.143, 1.445], [-9.115, 5.143, 1.445], [-6.076, 5.143, 1.445], [-3.038, 5.143, 1.445], [-12.153, 3.233, 1.775], [-9.115, 3.233, 1.775], [-6.076, 3.233, 1.775], [-3.038, 3.233, 1.775], [-12.153, 1.343, 2.462], [-9.115, 1.343, 2.462], [-6.076, 1.343, 2.462], [-3.038, 1.343, 2.462], [-10.634, 3.399, 3.178], [-7.596, 3.399, 3.178], [-4.557, 3.399, 3.178], [-1.519, 3.399, 3.178], [-10.634, 1.509, 3.866], [-7.596, 1.509, 3.866], [-4.557, 1.509, 3.866], [-1.519, 1.509, 3.866], [-12.153, 5.727, 4.196], [-9.115, 5.727, 4.196], [-6.076, 5.727, 4.196], [-3.038, 5.727, 4.196], [-10.634, 4.734, 4.484], [-7.596, 4.734, 4.484], [-4.557, 4.734, 4.484], [-1.519, 4.734, 4.484], [-12.146, 1.858, 5.031], [-9.117, 1.865, 5.041], [-6.081, 1.852, 5.015], [-3.042, 1.843, 5.03], [-10.627, 4.282, 6.281], [-7.607, 4.31, 6.277], [-4.554, 4.258, 6.242], [-1.526, 4.235, 6.238], [-6.071, 1.355, 6.769], [-9.146, 1.412, 6.821], [-12.16, 1.4, 6.814], [-3.025, 1.388, 6.816], [-1.51, 0.37, 7.072], [-10.641, 0.388, 7.116], [-4.552, 0.395, 7.117], [-7.62, 0.428, 7.133], [-6.038, 4.628, 7.396], [-12.18, 4.577, 7.402], [-3.05, 4.572, 7.417], [-9.13, 4.65, 7.441], [-6.07, 2.728, 8.014], [-3.069, 2.716, 8.101], [-12.154, 2.738, 8.115], [-9.116, 2.746, 8.173], [-1.518, 4.742, 8.772], [-7.665, 4.791, 8.852], [-4.596, 4.77, 8.83], [-10.643, 4.804, 8.928], [-7.51, 2.873, 9.277], [-1.523, 2.857, 9.568], [-4.568, 2.9, 9.626], [-10.668, 3.007, 9.706], [-1.595, 0.954, 9.769], [-10.697, 1.056, 9.832], [-7.588, 1.016, 9.886], [-1.584, 6.123, 9.956], [-4.612, 0.959, 9.986], [-9.172, 0.08, 10.146], [-4.592, 6.08, 10.202], [-7.611, 6.018, 10.237], [-6.208, 3.217, 10.606], [-3.035, 3.196, 10.675], [-12.228, 3.084, 10.821], [-9.39, 3.147, 11.174], [-1.439, 5.751, 11.731], [-4.485, 5.47, 11.898], [-9.175, 0.185, 11.983], [-7.826, 5.844, 12.073], [-7.325, 2.045, 12.273], [-11.222, 1.574, 12.477], [-2.636, 4.11, 12.726], [-9.782, 4.721, 13.336], [-4.385, -0.138, 13.59], [-5.049, 2.996, 14.372], [-1.504, 1.376, 14.69], [-8.833, 2.227, 14.86], [-12.413, 3.722, 15.439], [-7.431, 0.02, 16.054], [-3.757, 1.85, 16.152], [-10.706, 0.742, 16.611], [-3.473, 5.005, 16.693], [-6.809, 3.006, 16.835], [-10.036, 3.93, 16.642], [-5.086, 0.066, 17.094], [-1.548, 2.256, 17.131], [-9.248, 2.913, 18.922], [-5.724, 4.94, 19.122], [-0.735, 0.802, 18.986], [-12.448, 3.981, 19.328], [-8.818, 6.034, 19.381], [-3.781, 1.955, 19.593], [-10.677, 1.184, 19.844], [-6.971, 3.13, 20.118], [-3.48, 5.126, 20.042]]}}, {"contact_face": "(10-11)", "contact_strains_percent": [4.8, -5.5], "area_angstrom2": 74.5, "formula": "Ga88La17O105", "electron_barrier_eV": -0.01, "hole_barrier_eV": 4.2, "interface_energy_J_per_m2": -0.48, "rough_electron_barriers_at_the_semiconductors_upper_and_lower_faces_from_the_field_in_its_middle_eV": [-0.16, 0.14], "k_mesh": [4, 2, 1], "largest_force_eV_per_angstrom": 0.228, "relaxation_settled": false, "thickest_mixed_layer_angstrom": 1.5, "contact_atoms": 41, "contact_atoms_over_3.6_angstrom_from_the_semiconductors": 25, "structure_from_the_learned_potential": {"lattice_angstrom": [[-1.519, 6.128, 0.0], [-12.153, 0.0, 0.0], [0.596, -0.182, 38.087]], "species": ["Ga", "Ga", "Ga", "La", "La", "La", "Ga", "Ga", "Ga", "Ga", "Ga", "O", "La", "La", "La", "Ga", "La", "O", "O", "O", "O", "O", "O", "O", "O", "Ga", "Ga", "Ga", "Ga", "O", "O", "O", "O", "Ga", "Ga", "Ga", "Ga", "O", "O", "O", "O", "O", "O", "O", "O", "Ga", "Ga", "Ga", "Ga", "O", "O", "O", "O", "Ga", "Ga", "Ga", "Ga", "O", "O", "O", "O", "O", "O", "O", "O", "Ga", "Ga", "Ga", "Ga", "O", "O", "O", "O", "Ga", "Ga", "Ga", "Ga", "O", "O", "O", "O", "O", "O", "O", "O", "Ga", "Ga", "Ga", "Ga", "O", "O", "O", "O", "Ga", "Ga", "Ga", "Ga", "O", "O", "O", "O", "O", "O", "O", "O", "Ga", "Ga", "Ga", "Ga", "O", "O", "O", "O", "Ga", "Ga", "Ga", "Ga", "O", "O", "O", "O", "O", "O", "O", "O", "Ga", "Ga", "Ga", "Ga", "O", "O", "O", "O", "Ga", "Ga", "Ga", "Ga", "O", "O", "O", "O", "O", "O", "O", "O", "Ga", "Ga", "Ga", "Ga", "O", "O", "O", "O", "Ga", "Ga", "Ga", "Ga", "O", "O", "O", "O", "O", "O", "O", "O", "Ga", "Ga", "Ga", "Ga", "O", "O", "O", "Ga", "O", "Ga", "Ga", "Ga", "O", "O", "O", "O", "O", "O", "O", "Ga", "La", "La", "La", "La", "O", "Ga", "Ga", "Ga", "Ga", "Ga", "La", "La", "La", "Ga", "Ga", "Ga", "Ga", "Ga", "Ga", "La", "La", "La", "Ga", "Ga", "Ga"], "cartesian_positions_angstrom": [[-5.342, 1.61, -17.186], [-9.817, 4.147, -17.045], [-1.016, 1.621, -16.466], [-6.767, 4.318, -16.281], [-10.049, 0.878, -16.027], [-2.854, 4.351, -16.031], [-11.947, 3.805, -15.754], [-3.249, 0.84, -15.563], [-6.96, 1.03, -15.285], [-9.287, 4.789, -14.71], [-4.982, 2.405, -14.571], [-10.456, 1.002, -13.715], [-6.27, 5.382, -12.724], [-11.774, 5.02, -12.729], [-8.555, 1.981, -12.548], [-2.919, 4.821, -12.536], [-12.439, 1.587, -12.496], [-10.643, 3.205, -11.924], [-4.478, 4.065, -11.84], [-1.457, 3.659, -11.84], [-7.549, 3.837, -11.75], [-7.693, 0.266, -10.876], [-1.415, 0.105, -10.868], [-10.674, 0.226, -10.829], [-4.596, 0.144, -10.71], [-4.534, 3.318, -10.168], [-10.616, 3.244, -10.05], [-1.562, 3.293, -10.007], [-7.528, 3.398, -9.967], [-3.049, 2.268, -9.952], [-12.191, 2.267, -9.936], [-9.044, 2.335, -9.906], [-6.047, 2.35, -9.878], [-6.158, 0.455, -9.62], [-3.048, 0.382, -9.576], [-9.102, 0.405, -9.556], [-12.146, 0.368, -9.495], [-10.663, 4.668, -8.906], [-4.521, 4.674, -8.881], [-1.501, 4.668, -8.831], [-7.634, 4.765, -8.801], [-1.511, 0.598, -8.17], [-10.62, 0.603, -8.158], [-7.62, 0.622, -8.144], [-4.539, 0.614, -8.125], [-6.076, 4.912, -7.388], [-3.053, 4.847, -7.397], [-9.106, 4.885, -7.382], [-12.15, 4.84, -7.392], [-12.151, 2.912, -7.199], [-9.12, 2.951, -7.185], [-3.028, 2.931, -7.185], [-6.087, 2.973, -7.169], [-4.567, 1.958, -6.824], [-1.523, 1.925, -6.813], [-7.595, 1.965, -6.809], [-10.625, 1.938, -6.81], [-1.518, 5.208, -6.28], [-10.639, 5.203, -6.283], [-7.6, 5.235, -6.255], [-4.548, 5.215, -6.27], [-10.633, 1.481, -5.055], [-7.602, 1.488, -5.057], [-4.559, 1.504, -5.058], [-1.516, 1.481, -5.054], [-1.519, 4.751, -4.484], [-10.634, 4.751, -4.484], [-7.596, 4.751, -4.484], [-4.557, 4.751, -4.484], [-12.153, 3.757, -4.196], [-9.115, 3.757, -4.196], [-6.076, 3.757, -4.196], [-3.038, 3.757, -4.196], [-12.153, 1.848, -3.866], [-9.115, 1.848, -3.866], [-6.076, 1.848, -3.866], [-3.038, 1.848, -3.866], [-1.519, 6.085, -3.178], [-10.634, 6.085, -3.178], [-7.596, 6.085, -3.178], [-4.557, 6.085, -3.178], [-10.634, 2.013, -2.462], [-7.596, 2.013, -2.462], [-4.557, 2.013, -2.462], [-1.519, 2.013, -2.462], [-10.634, 0.123, -1.775], [-7.596, 0.123, -1.775], [-4.557, 0.123, -1.775], [-1.519, 0.123, -1.775], [-12.153, 4.341, -1.445], [-9.115, 4.341, -1.445], [-6.076, 4.341, -1.445], [-3.038, 4.341, -1.445], [-10.634, 3.348, -1.156], [-7.596, 3.348, -1.156], [-4.557, 3.348, -1.156], [-1.519, 3.348, -1.156], [-12.153, 0.476, -0.616], [-9.115, 0.476, -0.616], [-6.076, 0.476, -0.616], [-3.038, 0.476, -0.616], [-10.634, 2.88, 0.616], [-7.596, 2.88, 0.616], [-4.557, 2.88, 0.616], [-1.519, 2.88, 0.616], [-12.153, 0.008, 1.156], [-9.115, 0.008, 1.156], [-6.076, 0.008, 1.156], [-3.038, 0.008, 1.156], [-12.153, 5.143, 1.445], [-9.115, 5.143, 1.445], [-6.076, 5.143, 1.445], [-3.038, 5.143, 1.445], [-12.153, 3.233, 1.775], [-9.115, 3.233, 1.775], [-6.076, 3.233, 1.775], [-3.038, 3.233, 1.775], [-12.153, 1.343, 2.462], [-9.115, 1.343, 2.462], [-6.076, 1.343, 2.462], [-3.038, 1.343, 2.462], [-10.634, 3.399, 3.178], [-7.596, 3.399, 3.178], [-4.557, 3.399, 3.178], [-1.519, 3.399, 3.178], [-10.634, 1.509, 3.866], [-7.596, 1.509, 3.866], [-4.557, 1.509, 3.866], [-1.519, 1.509, 3.866], [-12.153, 5.727, 4.196], [-9.115, 5.727, 4.196], [-6.076, 5.727, 4.196], [-3.038, 5.727, 4.196], [-10.634, 4.734, 4.484], [-7.596, 4.734, 4.484], [-4.557, 4.734, 4.484], [-1.519, 4.734, 4.484], [-12.154, 1.878, 5.049], [-9.106, 1.863, 5.053], [-6.075, 1.868, 5.058], [-3.044, 1.89, 5.031], [-10.633, 4.285, 6.281], [-7.6, 4.279, 6.273], [-4.558, 4.285, 6.29], [-1.52, 4.262, 6.266], [-3.043, 1.406, 6.768], [-6.082, 1.387, 6.811], [-12.142, 1.419, 6.809], [-9.102, 1.406, 6.818], [-10.631, 0.426, 7.145], [-4.549, 0.41, 7.155], [-1.522, 0.442, 7.153], [-7.588, 0.402, 7.203], [-3.03, 4.653, 7.392], [-6.093, 4.619, 7.398], [-12.144, 4.652, 7.4], [-9.121, 4.597, 7.424], [-3.063, 2.718, 8.123], [-9.117, 2.745, 8.123], [-6.078, 2.743, 8.138], [-12.138, 2.76, 8.144], [-1.531, 4.789, 8.777], [-7.565, 4.74, 8.86], [-4.504, 4.816, 8.911], [-10.665, 4.809, 8.915], [-1.499, 2.948, 9.426], [-4.58, 2.879, 9.45], [-10.609, 2.926, 9.53], [-7.534, 2.909, 9.64], [-4.684, 1.003, 9.836], [-1.427, 1.033, 9.867], [-10.675, 1.052, 9.903], [-3.073, 0.209, 9.96], [-7.632, 1.017, 10.0], [-7.676, 6.068, 10.107], [-13.627, 6.012, 10.174], [-10.693, 6.169, 10.227], [-9.102, 3.212, 10.705], [-2.94, 3.024, 10.759], [-5.899, 3.22, 10.85], [-12.268, 3.196, 10.885], [-3.062, 0.203, 11.883], [-7.755, 5.597, 11.886], [-10.916, 5.435, 11.926], [-12.697, 4.77, 12.116], [-4.188, 4.192, 12.249], [-1.212, 1.631, 12.354], [-9.208, 3.993, 12.78], [-5.532, 1.12, 13.205], [-7.522, 2.417, 13.821], [-1.686, 4.052, 14.35], [-6.392, 3.926, 14.457], [-2.728, 1.489, 15.235], [-11.289, 3.235, 15.342], [-7.838, 5.484, 15.693], [-8.139, 2.101, 16.108], [-11.572, 0.193, 16.302], [-4.267, 4.402, 16.316], [-4.9, 1.232, 16.497], [-10.097, 5.063, 16.574], [-1.224, 2.944, 16.667], [-2.095, 4.408, 18.585], [-5.788, 2.52, 18.553], [-9.265, 0.268, 18.712], [-11.312, 3.263, 19.01], [-2.496, 1.166, 18.964], [-7.661, 5.492, 18.826], [-11.552, 0.108, 19.662], [-4.295, 4.18, 19.541], [-8.134, 2.376, 19.372]]}, "structure_relaxed_in_r2scan": {"lattice_angstrom": [[-1.519, 6.128, 0.0], [-12.153, 0.0, 0.0], [0.564, -0.031, 37.986]], "species": ["Ga", "Ga", "Ga", "La", "La", "La", "Ga", "Ga", "Ga", "Ga", "Ga", "O", "La", "La", "La", "Ga", "La", "O", "O", "O", "O", "O", "O", "O", "O", "Ga", "Ga", "Ga", "Ga", "O", "O", "O", "O", "Ga", "Ga", "Ga", "Ga", "O", "O", "O", "O", "O", "O", "O", "O", "Ga", "Ga", "Ga", "Ga", "O", "O", "O", "O", "Ga", "Ga", "Ga", "Ga", "O", "O", "O", "O", "O", "O", "O", "O", "Ga", "Ga", "Ga", "Ga", "O", "O", "O", "O", "Ga", "Ga", "Ga", "Ga", "O", "O", "O", "O", "O", "O", "O", "O", "Ga", "Ga", "Ga", "Ga", "O", "O", "O", "O", "Ga", "Ga", "Ga", "Ga", "O", "O", "O", "O", "O", "O", "O", "O", "Ga", "Ga", "Ga", "Ga", "O", "O", "O", "O", "Ga", "Ga", "Ga", "Ga", "O", "O", "O", "O", "O", "O", "O", "O", "Ga", "Ga", "Ga", "Ga", "O", "O", "O", "O", "Ga", "Ga", "Ga", "Ga", "O", "O", "O", "O", "O", "O", "O", "O", "Ga", "Ga", "Ga", "Ga", "O", "O", "O", "O", "Ga", "Ga", "Ga", "Ga", "O", "O", "O", "O", "O", "O", "O", "O", "Ga", "Ga", "Ga", "Ga", "O", "O", "O", "Ga", "O", "Ga", "Ga", "Ga", "O", "O", "O", "O", "O", "O", "O", "Ga", "La", "La", "La", "La", "O", "Ga", "Ga", "Ga", "Ga", "Ga", "La", "La", "La", "Ga", "Ga", "Ga", "Ga", "Ga", "Ga", "La", "La", "La", "Ga", "Ga", "Ga"], "cartesian_positions_angstrom": [[-5.276, 2.157, -17.188], [-9.616, 3.776, -16.167], [-1.204, 1.746, -16.54], [-6.673, 4.944, -16.154], [-10.331, 0.623, -16.002], [-2.956, 4.476, -15.994], [-12.069, 3.636, -15.526], [-3.352, 1.148, -15.498], [-7.51, 1.825, -16.063], [-9.12, 5.824, -14.626], [-5.379, 2.574, -14.601], [-10.73, 1.015, -13.691], [-6.195, 5.458, -12.733], [-11.562, 5.205, -12.578], [-8.639, 2.313, -13.002], [-2.923, 4.96, -12.413], [-12.608, 1.78, -12.768], [-10.629, 3.225, -11.918], [-4.464, 4.072, -11.792], [-1.432, 3.853, -11.784], [-7.528, 3.865, -11.786], [-7.725, 0.239, -10.831], [-1.464, 0.161, -10.794], [-10.677, 0.21, -10.684], [-4.6, 0.18, -10.679], [-4.552, 3.325, -10.139], [-10.615, 3.24, -10.055], [-1.555, 3.345, -10.01], [-7.554, 3.379, -10.034], [-3.042, 2.318, -9.883], [-12.199, 2.32, -9.886], [-9.057, 2.357, -9.832], [-6.063, 2.352, -9.84], [-6.2, 0.444, -9.67], [-3.056, 0.418, -9.567], [-9.111, 0.443, -9.551], [-12.167, 0.421, -9.507], [-10.658, 4.666, -8.86], [-4.545, 4.688, -8.832], [-1.527, 4.701, -8.792], [-7.622, 4.743, -8.808], [-1.516, 0.633, -8.129], [-10.619, 0.627, -8.084], [-7.629, 0.612, -8.108], [-4.519, 0.623, -8.086], [-6.076, 4.918, -7.413], [-3.051, 4.878, -7.403], [-9.108, 4.883, -7.408], [-12.156, 4.878, -7.404], [-12.152, 2.951, -7.117], [-9.112, 2.964, -7.1], [-3.034, 2.963, -7.098], [-6.084, 2.983, -7.095], [-4.564, 1.964, -6.818], [-1.523, 1.955, -6.806], [-7.589, 1.961, -6.812], [-10.628, 1.963, -6.792], [-1.519, 5.228, -6.246], [-10.639, 5.208, -6.264], [-7.601, 5.232, -6.248], [-4.548, 5.227, -6.247], [-10.634, 1.496, -5.02], [-7.598, 1.498, -5.03], [-4.558, 1.514, -5.028], [-1.517, 1.504, -5.027], [-1.519, 4.751, -4.484], [-10.634, 4.751, -4.484], [-7.596, 4.751, -4.484], [-4.557, 4.751, -4.484], [-12.153, 3.757, -4.196], [-9.115, 3.757, -4.196], [-6.076, 3.757, -4.196], [-3.038, 3.757, -4.196], [-12.153, 1.848, -3.866], [-9.115, 1.848, -3.866], [-6.076, 1.848, -3.866], [-3.038, 1.848, -3.866], [-1.519, 6.085, -3.178], [-10.634, 6.085, -3.178], [-7.596, 6.085, -3.178], [-4.557, 6.085, -3.178], [-10.634, 2.013, -2.462], [-7.596, 2.013, -2.462], [-4.557, 2.013, -2.462], [-1.519, 2.013, -2.462], [-10.634, 0.123, -1.775], [-7.596, 0.123, -1.775], [-4.557, 0.123, -1.775], [-1.519, 0.123, -1.775], [-12.153, 4.341, -1.445], [-9.115, 4.341, -1.445], [-6.076, 4.341, -1.445], [-3.038, 4.341, -1.445], [-10.634, 3.348, -1.156], [-7.596, 3.348, -1.156], [-4.557, 3.348, -1.156], [-1.519, 3.348, -1.156], [-12.153, 0.476, -0.616], [-9.115, 0.476, -0.616], [-6.076, 0.476, -0.616], [-3.038, 0.476, -0.616], [-10.634, 2.88, 0.616], [-7.596, 2.88, 0.616], [-4.557, 2.88, 0.616], [-1.519, 2.88, 0.616], [-12.153, 0.008, 1.156], [-9.115, 0.008, 1.156], [-6.076, 0.008, 1.156], [-3.038, 0.008, 1.156], [-12.153, 5.143, 1.445], [-9.115, 5.143, 1.445], [-6.076, 5.143, 1.445], [-3.038, 5.143, 1.445], [-12.153, 3.233, 1.775], [-9.115, 3.233, 1.775], [-6.076, 3.233, 1.775], [-3.038, 3.233, 1.775], [-12.153, 1.343, 2.462], [-9.115, 1.343, 2.462], [-6.076, 1.343, 2.462], [-3.038, 1.343, 2.462], [-10.634, 3.399, 3.178], [-7.596, 3.399, 3.178], [-4.557, 3.399, 3.178], [-1.519, 3.399, 3.178], [-10.634, 1.509, 3.866], [-7.596, 1.509, 3.866], [-4.557, 1.509, 3.866], [-1.519, 1.509, 3.866], [-12.153, 5.727, 4.196], [-9.115, 5.727, 4.196], [-6.076, 5.727, 4.196], [-3.038, 5.727, 4.196], [-10.634, 4.734, 4.484], [-7.596, 4.734, 4.484], [-4.557, 4.734, 4.484], [-1.519, 4.734, 4.484], [-12.155, 1.858, 5.029], [-9.11, 1.848, 5.03], [-6.075, 1.85, 5.036], [-3.041, 1.867, 5.012], [-10.64, 4.273, 6.257], [-7.594, 4.277, 6.264], [-4.555, 4.277, 6.264], [-1.52, 4.242, 6.236], [-3.048, 1.381, 6.768], [-6.081, 1.382, 6.815], [-12.146, 1.402, 6.808], [-9.105, 1.407, 6.82], [-10.631, 0.403, 7.071], [-4.556, 0.378, 7.09], [-1.523, 0.41, 7.094], [-7.592, 0.385, 7.128], [-3.027, 4.619, 7.39], [-6.085, 4.593, 7.422], [-12.148, 4.631, 7.397], [-9.122, 4.585, 7.434], [-3.049, 2.708, 8.083], [-9.14, 2.746, 8.096], [-6.06, 2.727, 8.12], [-12.147, 2.753, 8.103], [-1.53, 4.771, 8.757], [-7.575, 4.751, 8.857], [-4.506, 4.795, 8.843], [-10.666, 4.799, 8.861], [-1.497, 2.914, 9.428], [-4.56, 2.854, 9.475], [-10.613, 2.925, 9.546], [-7.515, 2.934, 9.701], [-4.631, 0.966, 9.812], [-1.422, 1.01, 9.84], [-10.661, 1.042, 9.813], [-3.039, 0.13, 9.983], [-7.618, 1.024, 9.908], [-7.653, 6.091, 10.136], [-13.612, 6.02, 10.152], [-10.676, 6.187, 10.162], [-9.113, 3.198, 10.709], [-2.97, 3.024, 10.707], [-5.911, 3.19, 10.812], [-12.247, 3.169, 10.811], [-2.907, 0.052, 11.837], [-7.836, 5.664, 11.895], [-10.945, 5.47, 11.835], [-12.689, 4.717, 12.071], [-4.12, 4.078, 12.408], [-1.222, 1.581, 12.447], [-9.29, 4.039, 12.813], [-5.783, 1.194, 13.373], [-7.684, 2.558, 13.913], [-1.552, 4.342, 14.338], [-6.526, 4.084, 14.422], [-2.863, 1.862, 15.098], [-11.278, 3.557, 15.446], [-7.82, 5.616, 15.9], [-8.219, 2.374, 16.279], [-11.662, 0.513, 16.325], [-4.416, 4.726, 16.254], [-4.985, 1.471, 16.508], [-10.101, 5.292, 16.784], [-1.257, 3.193, 16.686], [-2.22, 4.588, 18.5], [-5.898, 2.721, 18.468], [-9.422, 0.568, 18.719], [-11.34, 3.512, 19.187], [-2.618, 1.371, 18.822], [-7.866, 5.719, 19.133], [-11.765, 0.327, 19.561], [-4.437, 4.419, 19.453], [-8.16, 2.527, 19.602]]}}], "notes_on_the_results": {"notes": ["in cells 1, 3 and 4 one or more of the contact's atoms have at least four O neighbours, as in their oxide, which the mixed layer's thickness can miss; the barrier is that of this reacted interface", "the relaxation of cell 4 stopped before it had settled, so those values aren't a fully relaxed interface's", "at electron barriers under 0.31 eV the Fermi level is inside r²SCAN's own conduction band, whose electrons may hold the barrier up", "in 1 of its 4 cells the two crystals have mixed, so the interface isn't abrupt: the barrier there is that of the mixed layer found, and not of the contact's own crystal and face, and the interface energy includes the heat of that reaction, as far as this thin cell and short search let it go", "the search could add or remove atoms at the chemical potentials given, as if from a reservoir, and the interface energy includes what that gained; had the two crystals been their only source, with pure elements left over, the same cells would give 0.48 J/m², or less if those elements reacted in turn", "the valence edge is the highest level on the k-mesh, without spin–orbit coupling, so the gap and the hole barrier may be a little over this method's converged values"]}, "run_times": ["structure search with the learned potential PET-MAD, 4 runs (159 to 212 atoms): 760 to 1,293 s each on 16 vCPUs (AMD EPYC).", "r²SCAN relaxation, 4 runs (159 to 212 atoms): 244 to 955 s each on 16 vCPUs (Intel Xeon).", "r²SCAN single point (212 atoms): 763 s on 16 vCPUs (Intel Xeon).", "r²SCAN single point, 3 runs (159 to 210 atoms): 174 to 332 s each on 16 vCPUs (Intel Xeon)."]}